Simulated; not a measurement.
{"formula": "Sc2(TeO3)3", "space_group": "P6_3/m", "property": "electric field gradients and quadrupole couplings", "method": {"name": "r²SCAN", "program": "dft", "known_error": "In our tests on 74 crystals, 83 quadrupole couplings of various elements lay typically 10% from the measured ones, and within 25% four times in five, though small ones can be far off."}, "notes": ["The gradients are for atoms at rest. Vzz is the tensor's principal value of largest size. A coupling is the size of eQVzz/h, for the isotope's tabulated quadrupole moment Q (Stone, IAEA, INDC(NDS)-0833, 2021). A site's number counts its element's sites in the structure's order.", "Spin–orbit coupling is left out, which can move the gradients at and beside Te. In our tests it moved some heavy elements' by next to nothing, and Bi's in Bi₂Se₃ by over half.", "The remaining notes are on the crystal's structure and ground state.", "The gap in r²SCAN is typically 20 to 30% too narrow, by our tests."], "caution": "The crystal's structure or ground state is in some doubt; see the notes after the results.", "values": {"sites": {"Sc": {"Vzz_1e21_V_per_m2": 1.19, "asymmetry": 0.0, "Vzz_axis": "along c", "isotope": "45Sc", "quadrupole_coupling_size_MHz": 6.34, "highest_NQR_line_MHz": 1.36}, "Te": {"Vzz_1e21_V_per_m2": -45.6, "asymmetry": 0.09}, "O1": {"Vzz_1e21_V_per_m2": 10.8, "asymmetry": 0.17, "isotope": "17O", "quadrupole_coupling_size_MHz": 6.71, "highest_NQR_line_MHz": 2.0}, "O2": {"Vzz_1e21_V_per_m2": 10.8, "asymmetry": 0.09, "isotope": "17O", "quadrupole_coupling_size_MHz": 6.66, "highest_NQR_line_MHz": 1.99}}}, "structure": {"cell": {"a": 8.428, "c": 7.689}, "sites": [["Sc", "4f", "1/3", "2/3", 0.0476], ["Te", "6h", 0.2913, 0.0242, 0.25], ["O", "6h", 0.1278, 0.5225, 0.25], ["O", "12i", 0.1791, 0.76, 0.5671]], "relaxed_in": "r²SCAN", "starting_structure": "a guess, made by putting other elements into another crystal's structure, and relaxing or resizing it with learned potentials"}, "ground_state": {"method": "r²SCAN", "program": "dft", "energy_above_hull_meV_per_atom": 14, "magnetic_order": "none"}, "notes_on_the_results": {"notes": ["The remaining notes are on the crystal's structure and ground state.", "The crystal lies 14 meV per atom above another structure of this formula, one built by analogy with a form of In₂Te₃O₉, in space group Pnma.", "Another structure of this formula, a measured one (COD 4338818) in space group P2_1/c, lies 7 meV per atom below the crystal."]}, "run_times": {"this_property": ["r²SCAN single point with electric field gradients (28 atoms, 5×5×5 k-mesh): 6 s on 16 vCPUs (AMD EPYC)."]}}